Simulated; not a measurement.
{"formula": "Ca(VO)2(PO4)2", "space_group": "Fdd2", "property": "spontaneous polarisation and its reversal", "method": {"name": "r²SCAN+U (U = 1 eV on V), by the Berry phase along a path from a relaxed non-polar structure, at 0 K", "program": "The DFT code, with our own scripts for that structure, the path, the branch and the barrier", "known_error": "In our tests on 22 ferroelectric phases, the polarisation at 0 K was typically 28% from the one measured at finite temperature and usually too high, by half or more in all five with barriers under 5 meV per atom. At worst it was 6.6 times the measured one in SrBi₂Ta₂O₉ and 3.5 times in Sn₂P₂S₆, or 1.9 and 2.3 times other published values, which we took up only after seeing those misses. No measurement tests the barrier or the field."}, "notes": ["The polarisation is the change from the reference, a non-polar structure halfway to the reversed crystal, on the one branch that the Berry phase follows over 5 points of a path from there to the crystal, which are interpolated and not relaxed. It is the charge that this route carries, and one that moves other atoms, or turns whole molecules, can give another size or the opposite sign.", "The reference is the top of the path. Another route could be easier.", "The remaining notes are on the crystal's structure and ground state.", "r²SCAN+U can choose the wrong magnetic order, or give one to a crystal that really has none.", "A U can give moments to a compound with one d electron that really has none, as it does the metal SrVO₃, and VO₂, whose ions really pair."], "caution": "Some of these results are doubtful; see the notes after them.", "structure": {"cell": {"a": 11.669, "b": 15.823, "c": 7.208}, "sites": [["Ca", "8a", 0, 0, 0], ["V", "16b", 0.1112, 0.1186, 0.6063], ["P", "16b", 0.0004, 0.2077, 0.995], ["O", "16b", 0.0007, 0.0831, 0.4929], ["O", "16b", 0.0115, 0.1481, 0.8285], ["O", "16b", 0.0136, 0.3493, 0.6661], ["O", "16b", 0.1049, 0.2338, 0.4774], ["O", "16b", 0.108, 0.264, 0.012]], "relaxed_in": "r²SCAN+U (U = 1 eV on V)", "starting_structure": "a measured one from the Crystallography Open Database"}, "values": {"spontaneous_polarisation_μC_per_cm2": 19.3, "switching_barrier_upper_bound_meV_per_atom": 15.4, "polar_well_depth_upper_bound_meV_per_atom": null, "ideal_switching_field_upper_bound_MV_per_cm": null, "its_components_along_the_axes_μC_per_cm2": {"c": -19.3}, "quanta_between_branches_μC_per_cm2": {"c": 34.7}, "shifts_along_the_polarisation_Å": {"Ca": -0.03, "V": 0.1, "P": 0.0, "O1": 0.02, "O2": -0.01, "O3": -0.01, "O4": 0.04, "O5": -0.03}, "reference_band_gap_eV": 0.98, "reference_energy_above_the_crystal_meV_per_atom": null, "reference_structure": {"space_group": "Fddd", "origin_choice": 2, "cell": {"a": 7.256, "b": 11.372, "c": 15.936}, "sites": [["Ca", "8a", 0.125, 0.125, 0.125], ["V", "16d", 0.5, 0.5, 0.5], ["P", "16g", 0.125, 0.125, 0.3323], ["O", "16g", 0.125, 0.125, 0.5376], ["O", "32h", 0.0437, 0.3656, 0.5248], ["O", "32h", 0.1121, 0.0157, 0.8606]]}}, "ground_state": {"method": "r²SCAN+U", "program": "dft", "energy_above_hull_meV_per_atom": 0, "magnetic_order": "ferromagnetic", "kind_of_order_is_decided_in_this_method": false}, "notes_on_the_results": {"notes": ["Relaxed with its symmetry held, the reference came out 15.4 meV per atom above the crystal. It is given with its own axes, origin and order of sites.", "The shifts of the crystal's sites run from the reference to the crystal, and are measured from the mean of the O atoms. The largest shift in any direction is 0.22 Å, of V.", "The ideal field, which is too unsure to be given as a value, came out as 18.7 MV/cm, from the path's steepest slope of the energy against the polarisation, with the whole crystal turning over at once. Real crystals switch at far lower fields, by moving the walls between domains, if they don't break down first.", "The path has a gap at every point that was calculated.", "With a U this crystal's electrons have several states, which weren't searched again in the reference. That could therefore lie lower, so its energy, the well's depth and the field aren't given as values.", "The remaining notes are on the crystal's structure and ground state.", "The magnetic order is undecided, since the lowest states are too close to rank with confidence.", "The gap depends on the order: in r²SCAN+U and on the same k-points, another state, with opposed spins and no net moment, has a gap that is 0.09 eV wider."]}, "run_times": {"this_property": ["r²SCAN+U relaxation, 2 runs (30 atoms, spin-polarised): 50 s (63 k-points, 2 steps) and 2.2 min (32 k-points, 10 steps) on 16 vCPUs (AMD EPYC).", "r²SCAN+U single point (30 atoms, 135 k-points, spin-polarised): 34 s on 16 vCPUs (AMD EPYC).", "r²SCAN+U single point with band energies, 2 runs (30 atoms, 135 k-points, spin-polarised): 57 s (bands at 77 k-points) and 58 s (bands at 11 k-points) on 16 vCPUs.", "r²SCAN+U single point with Berry-phase polarisation, 5 runs (30 atoms, 4×4×4 k-mesh, spin-polarised): 1.7 to 2.7 min each on 16 vCPUs (AMD EPYC), summing to 12 min.", "Together these used 4.6 vCPU-hours."]}}